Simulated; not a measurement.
{"formula": "NaHgBrF2", "space_group": "P2_1/m", "property": "orbital make-up of the electronic states", "method": {"name": "r²SCAN+rVV10, with Löwdin's projections of the states", "program": "our DFT code", "known_error": "In our tests on 61 crystals, our DFT code and VASP agreed within 0.05 eV on a centre and 1 point on a share nine times in ten, but another choice of orbitals often changes a share by 10 to 60% of itself, and typically moves a centre by 0.1 eV, or by 0.3 for an early metal's d and 0.7 for a metal's p."}, "notes": ["Our DFT code projects the states on free atoms' orbitals, made orthogonal by Löwdin's method, and our own script averages over energy, so counts and shares are approximate.", "A shell's centre is the mean energy of the middle 80% of its filled states, over all its element's atoms, and its marks are the means around their 10% and 90% points. Its count includes its share of the bonds, so a formally empty shell has one too.", "What a shell has below the lowest energy that is counted, as in the 2s bands of N, O and F, is left out, so its count can be short.", "Energies are from the valence-band top, and states are counted down to −12 eV, or −17 for Hg 5d. A shell may have gaps between its marks, so its centre is a mean and needn't be a level. Weight in a distant band can pull a mark far out, and the centre too.", "The shares of the highest filled and the lowest empty state are means over any states that are degenerate with them. Those within 0.3 eV can differ, since a flatter band nearby can outweigh that state.", "These states are calculated without spin–orbit coupling, which would split Br 4p and Hg 5d.", "The remaining notes are on the crystal's structure and ground state.", "The gap of a halide in r²SCAN+rVV10 is typically 25 to 35% too narrow, by our tests."], "caution": "Some of these results are doubtful; see the notes after them.", "structure": {"cell": {"a": 6.195, "b": 4.261, "c": 7.569, "beta": 105.02}, "sites": [["Na", "2e", 0.1555, 0.25, 0.4196], ["Hg", "2e", 0.1964, 0.25, 0.9097], ["Br", "2e", 0.5259, 0.25, 0.7748], ["F", "2e", 0.0052, 0.25, 0.1151], ["F", "2e", 0.9446, 0.25, 0.6185]], "relaxed_in": "r²SCAN+rVV10", "starting_structure": "a calculated one from the Alexandria database"}, "values": {"filled_shells": {"Hg 5d": {"electrons_per_atom": 9.9, "centre_eV": -4.57, "lower_mark_eV": -5.6, "upper_mark_eV": -2.1}, "Br 4p": {"electrons_per_atom": 5.5, "centre_eV": -1.16, "lower_mark_eV": -3.6, "upper_mark_eV": -0.2}, "F 2p": {"electrons_per_atom": 5.8, "centre_eV": -2.13, "lower_mark_eV": -4.8, "upper_mark_eV": -0.9}}, "shares_within_0.3_eV_of_the_valence_band_top_percent": {"Br 4p": 61, "F 2p": 24, "Hg 5d": 12, "the rest": 3}, "shares_within_0.3_eV_of_the_conduction_band_bottom_percent": {"Br 4p": 17, "F 2p": 8, "Hg 5d": 3, "the rest": 72}, "shares_of_the_highest_filled_state_percent": {"Br 4p": 55, "F 2p": 28, "Hg 5d": 14, "the rest": 3}, "shares_of_the_lowest_empty_state_percent": {"Br 4p": 15, "F 2p": 7, "Hg 5d": 3, "the rest": 75}}, "ground_state": {"method": "r²SCAN+rVV10", "program": "our DFT code", "energy_above_hull_meV_per_atom": 47, "magnetic_order": "none"}, "notes_on_the_results": {"notes": ["The rest of the states lies in shells that aren't named, such as most elements' outer s, or in no orbital, as between the atoms. At the conduction-band bottom it is so large that the named shells are a poor description. Most metals' empty p shells aren't projected on, so their neighbours' counts and shares take in part of that weight."]}, "run_times": {"this_property": ["Our DFT code, r²SCAN+rVV10 single point with density of states (10 atoms, 120 k-points, 1,040-point k-mesh for the density of states): 44 s on 16 vCPUs (Intel Xeon)."]}}